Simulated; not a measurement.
{"formula": "Ba2SnS4", "space_group": "P2_1/m", "property": "Bader charges", "method": {"name": "r²SCAN+rVV10, with Bader's analysis of the density", "program": "our DFT code", "known_error": "In our tests on over 100 crystals, our DFT code's and VASP's mean charges of an element differed by 0.01 e in the median, and by about 0.3 e at most, in perchlorates, where our DFT code's match a calculation with all the electrons."}, "notes": ["A Bader charge is not an oxidation state: in a salt it's usually smaller, and in an alloy it also counts how the atoms share the space.", "Our own script averages the atoms' charges, and gives any maximum of the density on a bond between two like atoms of a non-metal or metalloid to those atoms.", "The values leave out spin–orbit coupling.", "The remaining notes are on the crystal's structure and ground state.", "The gap in r²SCAN+rVV10 is typically 20 to 30% too narrow, by our tests."], "caution": "The crystal's structure or ground state is in some doubt; see the notes after the results.", "values": {"mean_charges_e": {"Ba": 1.52, "Sn": 1.53, "S": -1.14}, "mean_basin_volumes_Å3": {"Ba": 27.1, "Sn": 17.3, "S": 33.4}}, "structure": {"cell": {"a": 7.099, "b": 6.939, "c": 8.787, "beta": 108.69}, "sites": [["Ba", "2e", 0.2174, 0.25, 0.0524], ["Ba", "2e", 0.2713, 0.25, 0.5684], ["Sn", "2e", 0.7742, 0.25, 0.2026], ["S", "2e", 0.5764, 0.25, 0.3761], ["S", "2e", 0.5958, 0.25, 0.9215], ["S", "4f", -0.0031, 0.0119, 0.7351]], "relaxed_in": "r²SCAN+rVV10", "starting_structure": "a calculated one from the Alexandria database"}, "ground_state": {"method": "r²SCAN+rVV10", "program": "our DFT code", "energy_above_hull_meV_per_atom": 8, "magnetic_order": "none"}, "notes_on_the_results": {"notes": ["The remaining notes are on the crystal's structure and ground state.", "The crystal lies 8 meV per atom above another structure of this formula, one from the Materials Project in space group P2_1/c."]}, "run_times": {"this_property": ["Our DFT code, r²SCAN+rVV10 single point with Bader charges (14 atoms, 96 k-points): 12 s on 16 vCPUs (AMD EPYC)."]}}